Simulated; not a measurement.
{"formula": "Ag7Au2", "space_group": "P-31m", "property": "Mössbauer parameters", "of": {"nucleus": "197Au"}, "method": {"name": "r²SCAN", "program": "dft", "known_error": "Those of linear gold(I) were 11 to 38% too small, and those of square-planar gold(III) up to 1.9 mm/s off, most of all where the measured one is near zero."}, "notes": ["Spin–orbit coupling is left out, which can move the gradients at and beside Au. In our tests it moved some heavy elements' by next to nothing, and Bi's in Bi₂Se₃ by over half."], "values": {"sites": {"Au": {"isomer_shift_mm_per_s": null, "quadrupole_splitting_mm_per_s": 0.51, "Vzz_1e21_V_per_m2": 4.81, "asymmetry": 0, "Vzz_axis": "along c"}}}, "structure": {"cell": {"a": 5.027, "c": 7.122}, "sites": [["Ag", "1a", 0, 0, 0], ["Ag", "6k", 0.3336, 0, 0.3348], ["Au", "2c", "1/3", "2/3", 0]], "relaxed_in": "r²SCAN", "starting_structure": "a calculated one from the Alexandria database"}, "ground_state": {"method": "r²SCAN", "program": "dft", "energy_above_hull_meV_per_atom": 14, "magnetic_order": "none"}, "notes_on_the_results": {"notes": ["The parameters are for atoms at rest. Velocities are for the γ ray of 77.3 keV. The splitting has the sign of eQVzz, for the ground level's tabulated quadrupole moment Q of +547 mb (Stone, IAEA, INDC(NDS)-0833, 2021).", "At Au the isomer shift comes out as +0.80 mm/s.", "By Löwdin's projections in the DFT code, Au's d orbitals hold 9.80 electrons, and dxy + dx²−y² − (dxz + dyz)/2 − dz² is 0.00, with z along the axis of Vzz. These counts move charge from anions to cations, so they compare only between sites with like neighbours, and to about 0.03 electron. A positive imbalance makes Vzz more positive, but uneven p orbitals, which aren't counted, often outweigh it.", "The isomer shift is against a source in Pt, from the density at the nucleus by a straight line that is fitted to the measured shifts of 12 sites. It misses those by nearly a fifth of their range, so the shift isn't given as a value."]}, "run_times": {"this_property": ["r²SCAN single point with electric field gradients (9 atoms, 3,072 k-points): 52 s on 4 vCPUs (AMD EPYC).", "r²SCAN single point with electric field gradients on a coarser k-mesh as a check (9 atoms, 1,296 k-points): 68 s on 4 vCPUs (Intel Xeon).", "r²SCAN single point (9 atoms, 700 k-points): 30 s on 4 vCPUs (AMD EPYC).", "Together these used 10 vCPU-minutes."]}}